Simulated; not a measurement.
{"formula": "NaEuPd4", "space_group": "F-43m", "property": "relaxed structure and formation energy", "method": {"name": "r²SCAN", "program": "dft", "known_error": "On alloys and other crystals with few anions or none in our tests, it missed measured formation enthalpies by 0.05 eV per atom and volumes by 1.5% on average. Its competing phases and elements may have used any of our builds. Put on one zero, their energies agreed within 0.13 meV per atom in nine of ten, but about one magnetic run in fifty ended in another state."}, "notes": ["A learned potential took the relaxation's first steps, and DFT finished it. No distortion of lower symmetry was looked for, except any that an order of spins or orbitals brings, so the crystal may be unstable against one.", "The hull is built from a list of measured and predicted phases of these elements, in the same method. Most of those were relaxed by a learned potential and then loosely by DFT, which in a few left the potential's cell as it was.", "In our tests the cohesive energies of 22 transition metals missed by 0.4 eV per atom on average, and a compound carries its elements' errors in proportion.", "The states at the Fermi level are averaged over about 0.1 eV.", "Our list of phases has no other structure of this formula, so none was compared.", "r²SCAN puts Eu's filled 4f levels too high, which narrows the gap of a compound of divalent Eu or closes it, and its volume can be 5% too small. It also binds trivalent Eu too weakly, by about 0.6 eV for each Eu atom beyond its usual error, in our test against measurement.", "r²SCAN can choose the wrong magnetic order in a metal."], "caution": "Some of these results are doubtful; see the notes after them.", "structure": {"cell": {"a": 7.648}, "sites": [["Na", "4a", 0, 0, 0], ["Eu", "4c", 0.25, 0.25, 0.25], ["Pd", "16e", 0.6252, 0.6252, 0.6252]], "relaxed_in": "r²SCAN", "before_relaxation": {"source": "a calculated one from the Open Quantum Materials Database", "space_group": "F-43m", "cell": {"a": 7.671}, "sites": [["Na", "4a", 0, 0, 0], ["Eu", "4c", 0.25, 0.25, 0.25], ["Pd", "16e", 0.625, 0.625, 0.625]]}}, "values": {"formation_energy_eV_per_atom": -0.518, "energy_above_hull_meV_per_atom": 0, "cohesive_energy_eV_per_atom": 3.79, "band_gap_eV": 0.0, "states_at_fermi_level_per_eV_per_atom": 1.07, "unenhanced_sommerfeld_coefficient_mJ_per_K2_per_mol_of_atoms": 2.53, "density_g_per_cm3": 8.92, "volume_Å3_per_atom": 18.64, "magnetic_order": "ferromagnetic", "kind_of_order_is_decided_in_this_method": false, "net_moment_μB_per_formula_unit": 6.74, "dimensions_of_bonding": 3, "is_polar": false, "nearest_neighbours_Å": {"Pd–Pd": 2.7, "Eu–Pd": 3.17, "Na–Pd": 3.17}, "neighbours": {"Na": "12 Pd at 3.17 Å and 4 Eu at 3.31 Å", "Eu": "12 Pd at 3.17 Å and 4 Na at 3.31 Å", "Pd": "6 Pd (3 at 2.70 and 3 at 2.71 Å), 3 Na at 3.17 Å and 3 Eu at 3.17 Å [icosahedron]"}, "lowest_mixture_of_other_formulas": [{"formula": "Na3EuPd8", "space_group": "R3m", "share_of_atoms": 0.667, "formation_energy_eV_per_atom": -0.356, "structure_is_by_analogy": true}, {"formula": "EuPd2", "space_group": "Fd-3m", "share_of_atoms": 0.333, "formation_energy_eV_per_atom": -0.749, "structure_is_from": "the Materials Project"}], "energy_above_that_mixture_meV_per_atom": -31}, "notes_on_the_results": {"notes": ["The formation energy is relative to bcc Na, distorted bcc Eu (antiferromagnetic in r²SCAN) and fcc Pd (ferromagnetic in r²SCAN, unlike the real metal; the moments lower that metal by about 10 meV per Pd atom).", "The relaxed crystal is itself among the listed phases, one from OQMD.", "The magnetic order is undecided, since the lowest states are too close to rank with confidence."]}, "run_times": {"relaxation_and_ground_state": ["The learned potential PET-OMat, first guess at the structure, which DFT may not use (6 atoms): 11 s on 4 vCPUs (AMD EPYC).", "r²SCAN single point, 5 runs (6 atoms, spin-polarised): from 13 s (5×5×5 k-mesh) to 31 s (1,024 k-points) on 4 vCPUs (Intel Xeon), summing to 1.8 min.", "r²SCAN single point, 2 runs (12 atoms, spin-polarised): 12 s (256 k-points, light settings) and 36 s (512 k-points) on 16 vCPUs (Intel Xeon).", "r²SCAN relaxation (6 atoms, 7×7×7 k-mesh, spin-polarised, 6 steps): 2.8 min on 4 vCPUs (Intel Xeon).", "r²SCAN single point, 2 runs (spin-polarised, light settings): 33 s (6 atoms, 7×7×7 k-mesh) and 54 s (12 atoms, 216 k-points) on 4 vCPUs (Intel Xeon).", "r²SCAN single point with band energies (6 atoms, 1,024 k-points, bands at 72 k-points, spin-polarised): 44 s on 4 vCPUs (Intel Xeon).", "Together these used 40 vCPU-minutes."]}}